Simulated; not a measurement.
{"formula": "SmFeO3", "space_group": "Pnma", "property": "formation and cohesive energy", "units": {"formation energy": "eV per atom"}, "notes": ["The measured volume is a single paper's, mostly at room temperature, and other papers' can differ from it by 1 or 2%.", "These energies are for 0 K, without zero-point motion, and without spin–orbit coupling unless their method names it.", "The starting structure is a measured one from the Crystallography Open Database, with 20 atoms in the primitive cell.", "Our PAW files hold the 4f electrons of Sm in the core, as those of a trivalent ion, so its 4f moments and levels are left out unless a method treats that shell by name.", "The ground states with a U are in r²SCAN+U (U = 2.5 eV on Fe) and PBE+U (U = 3.5 eV on Fe).", "Each ground state has the lowest of a few collinear magnetic orders, which needn't be the real crystal's.", "A method without structure_from relaxed the crystal itself. Its time sums all of its runs on this crystal, with any search of magnetic orders. A method with structure_from starts from that ground state, whose runs its time leaves out, and so does one with relaxed_again_from, which then relaxes the crystal by its own method. Runs on elements and free atoms, which many crystals share, are mostly left out too. Machines differ, so like runs' times can differ severalfold. K-points are counted before symmetry."], "calculated": {"the local density approximation": [{"method": "LDA", "program": "our DFT code", "notes": ["The ground state's runs didn't search the filling of the open d or f shell, so a state of lower energy, perhaps with a gap, may have been missed.", "Its PAW files were made for PBE, and in tests two programs' LDA formation energies typically differed by 0.01 eV per atom, and by 0.02 in oxides."], "values": {"formation energy": -2.678}, "volume_above_measured_percent": -10.8, "magnetic_order": "ferromagnetic", "vCPU_hours": 21, "longest_run": "Our DFT code, LDA relaxation (40 atoms, 96 k-points, spin-polarised, 12 steps): 17 min on 16 vCPUs (Intel Xeon)"}], "GGAs": [{"method": "BLYP", "program": "our DFT code", "values": {"formation energy": -2.485}, "volume_above_measured_percent": 5.6, "magnetic_order": "antiferromagnetic", "vCPU_hours": 7.0, "longest_run": "Our DFT code, BLYP relaxation (20 atoms, 180 k-points, spin-polarised, 16 steps): 4.6 min on 16 vCPUs (Intel Xeon)"}, {"method": "PBE", "program": "VASP 6.6.1", "values": {"formation energy": -2.378}, "volume_above_measured_percent": 2.0, "magnetic_order": "antiferromagnetic"}, {"method": "PBE", "program": "our DFT code", "values": {"formation energy": -2.373}, "volume_above_measured_percent": 2.0, "magnetic_order": "antiferromagnetic", "vCPU_hours": 7.1, "longest_run": "Our DFT code, PBE relaxation (20 atoms, 420 k-points, spin-polarised, 6 steps): 4.3 min on 16 vCPUs (Intel Xeon)"}, {"method": "PBEsol", "program": "our DFT code", "values": {"formation energy": -2.443}, "volume_above_measured_percent": -2.2, "magnetic_order": "antiferromagnetic", "vCPU_hours": 13, "longest_run": "Our DFT code, PBEsol relaxation (40 atoms, 96 k-points, spin-polarised, 18 steps): 7.5 min on 16 vCPUs (AMD EPYC)", "notes_on_the_results": {"notes": ["Its formation energy is from rhombohedral Sm (space group R-3m), hcp Fe (space group P6_3/mmc, antiferromagnetic in PBEsol, unlike the real metal; PBEsol puts this form 37 meV per atom lower than bcc Fe) and O₂ molecules."]}}, {"method": "PBEsol", "program": "VASP 6.6.1", "values": {"formation energy": -2.452}, "volume_above_measured_percent": -2.1, "magnetic_order": "antiferromagnetic", "notes_on_the_results": {"notes": ["Its formation energy is from rhombohedral Sm (space group R-3m), hcp Fe (space group P6_3/mmc, antiferromagnetic in PBEsol, unlike the real metal; PBEsol puts this form 36 meV per atom lower than bcc Fe) and O₂ molecules."]}}, {"method": "revPBE", "program": "our DFT code", "values": {"formation energy": -2.233}, "volume_above_measured_percent": 4.2, "magnetic_order": "antiferromagnetic", "vCPU_hours": 4.4, "longest_run": "Our DFT code, revPBE relaxation (20 atoms, 180 k-points, spin-polarised, 11 steps): 3.2 min on 16 vCPUs (AMD EPYC)"}, {"method": "RPBE", "program": "our DFT code", "values": {"formation energy": -2.225}, "volume_above_measured_percent": 5.0, "magnetic_order": "antiferromagnetic", "vCPU_hours": 4.1, "longest_run": "Our DFT code, RPBE relaxation (20 atoms, 180 k-points, spin-polarised, 12 steps): 3.8 min on 16 vCPUs (Intel Xeon)"}], "GGAs with dispersion forces": [{"method": "BEEF-vdW", "program": "VASP 6.6.1", "values": {"formation energy": -2.438}, "volume_above_measured_percent": 3.5, "magnetic_order": "antiferromagnetic"}, {"method": "optB88-vdW", "program": "VASP 6.6.1", "values": {"formation energy": -2.665}, "volume_above_measured_percent": 1.0, "magnetic_order": "antiferromagnetic"}, {"method": "PBE+D3", "program": "our DFT code", "values": {"formation energy": -2.443}, "volume_above_measured_percent": 0.1, "magnetic_order": "antiferromagnetic", "vCPU_hours": 5.5, "longest_run": "Our DFT code, PBE+D3 relaxation (20 atoms, 180 k-points, spin-polarised, 15 steps): 6.9 min on 16 vCPUs (Intel Xeon)"}, {"method": "rev-vdW-DF2", "program": "VASP 6.6.1", "values": {"formation energy": -2.569}, "volume_above_measured_percent": -0.1, "magnetic_order": "antiferromagnetic"}, {"method": "revPBE+D3", "program": "our DFT code", "values": {"formation energy": -2.371}, "volume_above_measured_percent": 0.6, "magnetic_order": "antiferromagnetic", "vCPU_hours": 7.0, "longest_run": "Our DFT code, revPBE+D3 relaxation (20 atoms, 180 k-points, spin-polarised, 13 steps): 2.6 min on 16 vCPUs (AMD EPYC)"}, {"method": "rVV10", "program": "VASP 6.6.1", "values": {"formation energy": -2.58}, "volume_above_measured_percent": 3.3, "magnetic_order": "antiferromagnetic"}, {"method": "vdW-DF-cx", "program": "VASP 6.6.1", "values": {"formation energy": -2.535}, "volume_above_measured_percent": -1.3, "magnetic_order": "antiferromagnetic"}, {"method": "vdW-DF2", "program": "VASP 6.6.1", "values": {"formation energy": -2.697}, "volume_above_measured_percent": 7.8, "magnetic_order": "antiferromagnetic"}, {"method": "vdW-DF3-opt2", "program": "VASP 6.6.1", "values": {"formation energy": -2.602}, "volume_above_measured_percent": -0.6, "magnetic_order": "antiferromagnetic"}], "meta-GGAs": [{"method": "LAK", "program": "VASP 6.6.1", "values": {"formation energy": -2.837}, "volume_above_measured_percent": 2.8, "magnetic_order": "antiferromagnetic"}, {"method": "revTPSS", "program": "VASP 6.6.1", "notes": ["In our tests this functional took one or more elements, which it isn't run on, to energies that seem too low by over 0.1 eV per atom. A compound could do the same."], "values": {"formation energy": -2.438}, "volume_above_measured_percent": 0.0, "magnetic_order": "antiferromagnetic"}, {"method": "r²SCAN", "program": "our DFT code", "values": {}, "volume_above_measured_percent": -0.2, "magnetic_order": "antiferromagnetic", "vCPU_hours": 1.8, "H100_GPU_hours": 0.0021, "longest_run": "Our DFT code, r²SCAN single point (40 atoms, 36 k-points, spin-polarised, light settings): 4.1 min on 4 vCPUs (AMD EPYC 7R43)"}, {"method": "r²SCAN", "program": "VASP 6.6.1", "values": {}, "volume_above_measured_percent": -0.1, "magnetic_order": "antiferromagnetic"}, {"method": "r²SCAN+D3", "program": "our DFT code", "values": {}, "volume_above_measured_percent": -1.0, "magnetic_order": "antiferromagnetic", "vCPU_hours": 2.3, "longest_run": "Our DFT code, r²SCAN+D3 single point (40 atoms, 45 k-points, spin-polarised, light settings): 38 s on 16 vCPUs (AMD EPYC)"}, {"method": "r²SCAN+D4", "program": "our DFT code", "values": {}, "volume_above_measured_percent": -0.8, "magnetic_order": "antiferromagnetic", "vCPU_hours": 1.8, "longest_run": "Our DFT code, r²SCAN+D4 single point with band energies (20 atoms, 180 k-points, bands at 102 k-points, spin-polarised): 30 s on 16 vCPUs (Intel Xeon)"}, {"method": "r²SCAN+rVV10", "program": "our DFT code", "values": {}, "volume_above_measured_percent": -1.1, "magnetic_order": "antiferromagnetic", "vCPU_hours": 2.8, "longest_run": "Our DFT code, r²SCAN+rVV10 single point (40 atoms, 48 k-points, spin-polarised, light settings): 77 s on 16 vCPUs (Intel Xeon)"}], "functionals with a Hubbard U": [{"method": "PBE+U", "program": "our DFT code", "is_fitted_to_such_measurements": true, "notes": ["The reference energies of O₂, F₂, Cl₂ and each metal with a U, and most values of U, were fitted to measured formation enthalpies, which may have included this crystal's."], "values": {"formation energy": -2.741}, "volume_above_measured_percent": 3.2, "magnetic_order": "antiferromagnetic", "vCPU_hours": 4.8, "longest_run": "Our DFT code, PBE+U relaxation (20 atoms, 36 k-points, spin-polarised, 8 steps): 5.8 min on 16 vCPUs (Intel Xeon)"}, {"method": "r²SCAN+U", "program": "our DFT code", "is_fitted_to_such_measurements": true, "notes": ["The reference energies of O₂, F₂, Cl₂ and each metal with a U, and most values of U, were fitted to measured formation enthalpies, which may have included this crystal's."], "values": {}, "volume_above_measured_percent": 0.5, "magnetic_order": "antiferromagnetic", "vCPU_hours": 1.7, "longest_run": "Our DFT code, r²SCAN+U single point (40 atoms, 18 k-points, spin-polarised, light settings): 65 s on 4 vCPUs (AMD EPYC)"}], "hybrid functionals": [{"method": "B3LYP", "program": "our DFT code", "values": {"formation energy": -2.807}, "volume_above_measured_percent": 2.8, "magnetic_order": "antiferromagnetic", "vCPU_hours": 12, "H100_GPU_hours": 0.0011, "longest_run": "Our DFT code, B3LYP relaxation (20 atoms, 24 k-points, spin-polarised, 6 steps): 12 min on 16 vCPUs (Intel Xeon)"}, {"method": "HSE06", "program": "our DFT code", "values": {}, "volume_above_measured_percent": -0.2, "magnetic_order": "antiferromagnetic", "vCPU_hours": 12, "H100_GPU_hours": 0.0011, "longest_run": "Our DFT code, HSE06 relaxation (20 atoms, 24 k-points, spin-polarised, 5 steps): 16 min on 16 vCPUs (Intel Xeon)"}, {"method": "HSE06+D3", "program": "our DFT code", "values": {"formation energy": -2.8}, "volume_above_measured_percent": -2.3, "magnetic_order": "antiferromagnetic", "vCPU_hours": 11, "longest_run": "Our DFT code, HSE06+D3 relaxation (20 atoms, 24 k-points, spin-polarised, 6 steps): 8.9 min on 16 vCPUs (AMD EPYC)"}, {"method": "HSEsol", "program": "our DFT code", "values": {"formation energy": -2.804}, "volume_above_measured_percent": -2.7, "magnetic_order": "antiferromagnetic", "vCPU_hours": 10, "H100_GPU_hours": 0.0011, "longest_run": "Our DFT code, HSEsol relaxation (20 atoms, 24 k-points, spin-polarised, 6 steps): 8.7 min on 16 vCPUs (AMD EPYC)"}, {"method": "PBE0", "program": "our DFT code", "values": {}, "volume_above_measured_percent": -0.2, "magnetic_order": "antiferromagnetic", "vCPU_hours": 10, "H100_GPU_hours": 0.0011, "longest_run": "Our DFT code, PBE0 relaxation (20 atoms, 24 k-points, spin-polarised, 5 steps): 9.2 min on 16 vCPUs (Intel Xeon)"}, {"method": "r²SCAN0", "program": "our DFT code", "values": {}, "volume_above_measured_percent": -1.3, "magnetic_order": "antiferromagnetic", "vCPU_hours": 12, "H100_GPU_hours": 0.0011, "longest_run": "Our DFT code, r²SCAN0 relaxation (20 atoms, 24 k-points, spin-polarised, 6 steps): 11 min on 16 vCPUs (AMD EPYC)"}, {"method": "r²SCANh", "program": "our DFT code", "values": {}, "volume_above_measured_percent": -0.6, "magnetic_order": "antiferromagnetic", "vCPU_hours": 8.8, "H100_GPU_hours": 0.0011, "longest_run": "Our DFT code, r²SCANh relaxation (20 atoms, 24 k-points, spin-polarised, 4 steps): 7.3 min on 16 vCPUs (Intel Xeon)"}]}, "without_a_value": [{"methods": ["AM05 in VASP"], "why": "It ran, and gave no value of this that we count. Its report says: Elemental O couldn't be calculated in AM05, so there is no formation energy."}, {"methods": ["optB86b-vdW in VASP"], "why": "It ran, and gave no value of this that we count. Its report says: Elemental Fe couldn't be calculated in optB86b-vdW, so there is no formation energy."}, {"methods": ["r²SCAN in ABINIT"], "why": "Our set-up doesn't run it."}, {"methods": ["SCAN in VASP"], "why": "Our set-up doesn't run it."}, {"methods": ["r²SCAN-L in VASP"], "why": "Our set-up doesn't run it."}, {"methods": ["OFR2 in VASP"], "why": "Our set-up doesn't run it."}]}